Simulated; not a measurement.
{"formula": "Pd4BiAs", "space_group": "C2/c", "property": "relaxed structure and formation energy", "method": {"name": "r²SCAN", "program": "dft", "known_error": "On compounds other than oxides and halides in our tests, it missed measured formation enthalpies by 0.06 eV per atom and volumes by 1.6% on average. Its competing phases and elements may have used any of our builds. Put on one zero, their energies agreed within 0.13 meV per atom in nine of ten, but about one magnetic run in fifty ended in another state."}, "notes": ["The values with spin–orbit coupling rest on a further run, with no atom moved. All the others leave it out. In our tests on four compounds of Pb, formation energies lay 0.12 eV per atom below measured enthalpies on average without the coupling, and 0.03 below with it.", "The hull is built from a list of measured and predicted phases of these elements, in the same method. Most of those were relaxed by a learned potential and then loosely by DFT, which in a few left the potential's cell as it was.", "In our tests the cohesive energies of 22 transition metals missed by 0.4 eV per atom on average, and a compound carries its elements' errors in proportion.", "Without spin–orbit coupling, which lowers free atoms of Tl, Pb, Bi and Po, the cohesive energy is too high.", "The states at the Fermi level are averaged over about 0.1 eV.", "A label such as Pd1 counts that element's sites, in the structure's order.", "The formation energy is relative to fcc Pd (ferromagnetic in r²SCAN, unlike the real metal; the moments lower that metal by about 10 meV per Pd atom), rhombohedral Bi and black As (not its usual form).", "Our list of phases has no other structure of this formula, so none was compared."], "values": {"formation_energy_eV_per_atom": -0.279, "energy_above_hull_meV_per_atom": 66, "cohesive_energy_eV_per_atom": 3.87, "band_gap_eV": 0.0, "states_at_fermi_level_per_eV_per_atom": 0.48, "unenhanced_sommerfeld_coefficient_mJ_per_K2_per_mol_of_atoms": 1.14, "density_g_per_cm3": 11.16, "volume_Å3_per_atom": 17.6, "magnetic_order": "none", "formation_energy_with_spin_orbit_eV_per_atom": -0.246, "band_gap_with_spin_orbit_eV": 0.0, "states_at_fermi_level_with_spin_orbit_per_eV_per_atom": 0.5, "dimensions_of_bonding": 3, "is_polar": false, "nearest_neighbours_Å": {"Pd–As": 2.48, "Pd–Bi": 2.81}, "neighbours": {"Pd1": "1 As at 2.48 Å, 3 Bi (1 at 2.84, 1 at 2.88 and 1 at 2.89 Å) and 7 Pd at 2.84 to 3.16 Å", "Pd2": "3 As (1 at 2.54, 1 at 2.61 and 1 at 2.77 Å), 7 Pd at 2.77 to 3.15 Å and 1 Bi at 2.81 Å", "Bi": "8 Pd at 2.81 to 2.89 Å", "As": "8 Pd at 2.48 to 2.77 Å"}, "shortest_distances_of_other_pairs_Å": {"Bi–Bi": 3.54}, "lowest_mixture_of_other_formulas": [{"formula": "Pd3As", "space_group": "I-4", "share_of_atoms": 0.667, "formation_energy_eV_per_atom": -0.368, "structure_is_from": "the Materials Project"}, {"formula": "PdBi", "space_group": "P6_3/mmc", "share_of_atoms": 0.333, "formation_energy_eV_per_atom": -0.298, "structure_is_from": "the Materials Project"}], "energy_above_that_mixture_meV_per_atom": 66}, "structure": {"cell": {"a": 16.472, "b": 5.751, "c": 4.613, "beta": 104.87}, "sites": [["Pd", "8f", 0.0993, 0.1446, 0.8422], ["Pd", "8f", 0.1733, 0.3624, 0.4101], ["Bi", "4e", 0, 0.2662, 0.25], ["As", "4c", 0.25, 0.25, 0]], "relaxed_in": "r²SCAN", "before_relaxation": {"source": "a calculated one from the Alexandria database", "space_group": "C2/c", "cell": {"a": 16.691, "b": 5.618, "c": 4.728, "beta": 103.62}, "sites": [["Pd", "8f", 0.0992, 0.1487, 0.835], ["Pd", "8f", 0.1728, 0.3572, 0.397], ["Bi", "4e", 0, 0.2719, 0.25], ["As", "4c", 0.25, 0.25, 0]]}}, "notes_on_the_results": {"notes": ["DFT reaches this structure both by itself and after a learned potential has taken the relaxation's first steps. No distortion of lower symmetry was looked for, except any that an order of spins or orbitals brings, so the crystal may be unstable against one.", "Through its 1 As, Pd1 shares corners with 7 Pd (Pd–As–Pd 66 to 180°). Through its 3 As, Pd2 shares edges with 3 Pd, and corners with 15 Pd (Pd–As–Pd 66 to 180°). That count leaves out Bi.", "No lower state came from starting with parallel spins."]}, "run_times": {"relaxation_and_ground_state": ["The learned potential PET-MAD, first guess at the structure, which DFT may not use (12 atoms): 14 s on 4 vCPUs (AMD EPYC).", "r²SCAN single point, 3 runs (12 atoms): from 12 s (48 k-points, spin-polarised) to 25 s (168 k-points, light settings) on 4 vCPUs (Intel Xeon), summing to 50 s.", "r²SCAN single point, 3 runs (12 atoms): from 14 s to 22 s (both of those: 168 k-points, spin-polarised, light settings) on 16 vCPUs (Intel Xeon), summing to 57 s.", "r²SCAN relaxation, 3 runs (12 atoms): from 12 s (75 k-points, 5 steps) to 51 s (450 k-points, 7 steps) on 16 vCPUs (Intel Xeon), summing to 87 s.", "r²SCAN single point with band energies (12 atoms, 224 k-points, bands at 338 k-points): 24 s on 16 vCPUs (AMD EPYC).", "r²SCAN single point with density of states (12 atoms, 105 k-points, 840-point k-mesh for the density of states): 22 s on 16 vCPUs (Intel Xeon).", "r²SCAN+SOC single point with density of states (12 atoms, 105 k-points, 840-point k-mesh for the density of states): 76 s on 16 vCPUs (Intel Xeon).", "Together these used 75 vCPU-minutes."]}}